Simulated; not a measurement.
{"formula": "Ba2ScCl7", "space_group": "P2_1", "property": "Bader charges", "method": {"name": "r²SCAN+rVV10, with Bader's analysis of the density", "program": "our DFT code", "known_error": "In our tests on over 100 crystals, our DFT code's and VASP's mean charges of an element differed by 0.01 e in the median, and by about 0.3 e at most, in perchlorates, where our DFT code's match a calculation with all the electrons."}, "notes": ["Sites are numbered by element in the order of the structure's list, and are given only where an element's atoms differ by 0.05 e or more.", "A Bader charge is not an oxidation state: in a salt it's usually smaller, and in an alloy it also counts how the atoms share the space.", "Our own script averages the atoms' charges, and gives any maximum of the density on a bond between two like atoms of a non-metal or metalloid to those atoms.", "The remaining notes are on the crystal's structure and ground state.", "The gap of a halide in r²SCAN+rVV10 is typically 25 to 35% too narrow, by our tests."], "structure": {"cell": {"a": 6.849, "b": 13.428, "c": 12.022, "beta": 95.34}, "sites": [["Ba", "2a", 0.1986, 0, 0.2704], ["Ba", "2a", 0.2273, 0.7687, 0.885], ["Ba", "2a", 0.251, 0.4158, 0.3794], ["Ba", "2a", 0.2658, 0.1763, 0.7529], ["Sc", "2a", 0.2854, 0.7092, 0.458], ["Sc", "2a", 0.3113, 0.4745, 0.9522], ["Cl", "2a", 0.0096, 0.8308, 0.4131], ["Cl", "2a", 0.0229, 0.5771, 0.9779], ["Cl", "2a", 0.0393, 0.5862, 0.4984], ["Cl", "2a", 0.0689, 0.3368, 0.8973], ["Cl", "2a", 0.1241, 0.9661, 0.7685], ["Cl", "2a", 0.1325, 0.2184, 0.2725], ["Cl", "2a", 0.2533, 0.6484, 0.2607], ["Cl", "2a", 0.2923, 0.5404, 0.7586], ["Cl", "2a", 0.3684, 0.7774, 0.6421], ["Cl", "2a", 0.3811, 0.4037, 0.1377], ["Cl", "2a", 0.4258, 0.8623, 0.1084], ["Cl", "2a", 0.4452, 0.0822, 0.5173], ["Cl", "2a", 0.4625, 0.1172, 0.9978], ["Cl", "2a", 0.4861, 0.3386, 0.6079]], "relaxed_in": "r²SCAN+rVV10", "starting_structure": "a calculated one from the Materials Project"}, "values": {"mean_charges_e": {"Ba": 1.64, "Sc": 2.01, "Cl": -0.76}, "charges_of_unlike_sites_e": {"Cl1": -0.76, "Cl2": -0.74, "Cl3": -0.74, "Cl4": -0.77, "Cl5": -0.79, "Cl6": -0.79, "Cl7": -0.75, "Cl8": -0.75, "Cl9": -0.73, "Cl10": -0.74, "Cl11": -0.76, "Cl12": -0.76, "Cl13": -0.75, "Cl14": -0.76}, "mean_basin_volumes_Å3": {"Ba": 26.6, "Sc": 9.5, "Cl": 30.3}}, "ground_state": {"method": "r²SCAN+rVV10", "program": "our DFT code", "energy_above_hull_meV_per_atom": 8, "magnetic_order": "none"}, "run_times": {"this_property": ["Our DFT code, r²SCAN+rVV10 single point with Bader charges (40 atoms, 45 k-points): 71 s on 16 vCPUs (AMD EPYC)."]}}